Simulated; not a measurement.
{"formula": "Mg3CoBr8", "space_group": "R-3m", "property": "effective masses", "method": {"name": "r²SCAN+U+rVV10 without spin–orbit coupling or phonons, as the bare bands' conductivity masses, averaged over each edge's carriers at 300 K", "program": "The DFT code and BoltzTraP2 26.3.1"}, "notes": ["A carrier's mass is the harmonic mean over directions.", "The distance to the next band is the least at one k-point, among the states within 0.1 eV of the edge.", "The masses are averaged over magnetic domains.", "The moments are held in their order, which a real crystal may have lost at 300 K. Another order, even of nearly the same energy, can halve or double a heavy mass.", "Values are capped at 50 mₑ. A heavier mass is only rough, and the interpolation's noise can make it far too light.", "These masses can depend strongly on the U, and with the same U two codes differed by a quarter in one of our tests. Real carriers in such a crystal may hop as small polarons, which are left out.", "The remaining notes are on the crystal's structure and ground state.", "In our tests on five chlorides and bromides, the gap in r²SCAN with a U was up to 1.5 eV too narrow.", "r²SCAN+U+rVV10 can choose the wrong magnetic order, or give one to a crystal that really has none."], "caution": "Some of these results are doubtful; see the notes after them.", "structure": {"cell": {"a": 7.612, "c": 18.736}, "sites": [["Mg", "9d", 0.5, 0, 0.5], ["Co", "3b", 0, 0, 0.5], ["Br", "6c", 0, 0, 0.2468], ["Br", "18h", 0.1641, 0.8359, 0.5789]], "relaxed_in": "r²SCAN+U+rVV10 (U = 2.3 eV on Co)", "starting_structure": "a calculated one from the Alexandria database"}, "values": {"electron_mass_mₑ": "over 50", "electron_masses_by_direction_mₑ": {"in the ab plane": "over 50", "along c": "over 50"}, "electron_density_of_states_mass_mₑ": 17, "effective_density_of_conduction_states_at_300_K_per_cm3": 1.7e+21, "distance_to_the_next_conduction_band_of_its_spin_eV": 0.4, "hole_mass_mₑ": 1.9, "hole_masses_by_direction_mₑ": {"in the ab plane": 1.8, "along c": 2.1}, "hole_density_of_states_mass_mₑ": 2.7, "effective_density_of_valence_states_at_300_K_per_cm3": 1.1e+20, "distance_to_the_next_valence_band_of_its_spin_eV": 0.13}, "ground_state": {"method": "r²SCAN+U+rVV10", "program": "dft", "energy_above_hull_meV_per_atom": 3, "magnetic_order": "antiferromagnetic"}, "notes_on_the_results": {"notes": ["Electrons: 82 mₑ in the ab plane and 460 along c, with a harmonic mean of 110. Their density-of-states mass, with all bands and valleys, is 16.6 mₑ. At the edge's own wavevector, the next band of its spin lies 0.54 eV higher. Among the states within 0.1 eV of the edge, that vertical distance falls to about 0.40 eV.", "The magnetic cell is twice as large as the crystal's primitive cell. That folds the bands, so the next band can be the same one, brought from another wavevector.", "The remaining notes are on the crystal's structure and ground state.", "The crystal's relaxation began in space group C2/m with 12 atoms in the primitive cell, and ended within 0.03 Å of the higher symmetry of space group R-3m."], "on_the_method": {"known_error": "We have no test on magnets or on bands as narrow as its electrons', whose masses depend strongly on the functional and the U, and whose real carriers often hop as small polarons."}}, "run_times": {"this_property": ["r²SCAN+U+rVV10 single point with band energies, 5 runs (24 atoms, 64 k-points, spin-polarised): from 41 s (bands at 33 k-points) to 2.9 min (bands at 320 k-points) on 16 vCPUs (Intel Xeon), summing to 8.1 min.", "BoltzTraP2, band interpolation and Boltzmann transport (24 atoms, 14 bands, 451 irreducible k-points): 3 s on 4 vCPUs (AMD EPYC).", "Together these used 2.2 vCPU-hours."]}}